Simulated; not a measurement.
{"formula": "Sr3SnS4", "space_group": "I4/mmm", "property": "refractive index and optical absorption", "method": {"name": "r²SCAN+rVV10 by independent particles, moved to HSE06's gap, without excitons, local fields, phonons or spin–orbit coupling", "program": "dft", "known_error": "In our tests on 54 crystals with direct gaps over 1.2 eV, it missed the refractive index measured below the gap by 3% on average, while Abbe numbers were about a quarter too high, and absorption near the edge was often only half the measured."}, "notes": ["The onsets share the error of HSE06's gap. In our tests on 150 semiconductors to which it gave 1 to 4 eV, HSE06 missed the measured gap by 0.3 eV on average, and was up to about 1 eV too narrow in ionic ones.", "Coordinates of k are in the reciprocal axes of the conventional cell.", "The remaining notes are on the crystal's structure and ground state.", "The gap in r²SCAN+rVV10 is typically 20 to 30% too narrow, by our tests.", "With spin–orbit coupling a gap in r²SCAN+rVV10 is usually too narrow, so it needn't be nearer the real one than the gap without."], "caution": "Some of these results are doubtful; see the notes after them.", "values": {"refractive_index_at_long_wavelengths": 2.71, "electronic_permittivity": 7.35, "refractive_index_at_589_nm": 2.97, "refractive_index_at_589_nm_by_polarisation": {"across c": 3.17, "along c": 2.6}, "birefringence_at_long_wavelengths": 0.425, "birefringence_at_589_nm": 0.572, "abbe_number": null, "onset_of_direct_absorption_at_1_per_μm_eV": 1.46, "onset_above_band_gap_eV": 0.04, "onset_of_direct_absorption_at_10_per_μm_eV": 1.69, "direct_absorption_at_589_nm_per_μm": 13, "efficiency_of_an_ideal_solar_cell_0.5_μm_thick_by_direct_absorption_percent": 31.3}, "structure": {"cell": {"a": 5.963, "c": 11.948}, "sites": [["Sr", "2a", 0, 0, 0], ["Sr", "4d", 0, 0.5, 0.25], ["Sn", "2b", 0, 0, 0.5], ["S", "4c", 0, 0.5, 0], ["S", "4e", 0, 0, 0.2518]], "relaxed_in": "r²SCAN+rVV10", "starting_structure": "a calculated one from the Alexandria database"}, "ground_state": {"method": "r²SCAN+rVV10", "program": "dft", "energy_above_hull_meV_per_atom": 32, "magnetic_order": "none"}, "notes_on_the_results": {"notes": ["Every transition is moved up by 0.28 eV, which makes the least direct gap 1.46 eV, as in HSE06. The band gap in HSE06 is 1.41 eV, and without phonons nothing is absorbed between the two.", "The transition across r²SCAN+rVV10's least direct gap, at the zone-boundary point k = (0.5, 0.5, 0), is allowed: its Kane energy 2|p|²/m is 3.75 eV, as a mean over polarisations (5.6 across c and 0.00 along c).", "Some polarisation reaches 1 per μm at 1.46 eV, and at 2.68 eV all of them do, a spread of 1.23 eV. By axis, it is first reached at 1.46 eV across c and 2.68 eV along c.", "Up to 8 eV, the mean ε₂, smoothed, has peaks of 7.4 at 2.7 eV and 8.6 at 5.1 eV.", "Light of 589 nm lies above the direct gap, so the index there is the real part of a complex one, which we haven't tested and which can change fast with the wavelength. The mean index doesn't rise from 656 nm to 486, where it is 3.03 and 2.99, so it has no Abbe number.", "Sunlight (AM1.5G) offers 32.3 mA/cm² above the band gap of 1.41 eV, of which a film 500 nm thick on a mirror, with no reflection at its front, absorbs 30.4. With only the radiative loss of a perfect absorber with that gap, a film's efficiency would be 31.3%.", "Spin–orbit coupling, which is left out, narrows the least direct gap by 0.12 eV, and may move the onsets by as much."]}, "run_times": {"this_property": ["HSE06 single point with band energies (8 atoms, 75 k-points, bands at 4 k-points): 21 s on 16 vCPUs (AMD EPYC).", "r²SCAN+rVV10 single point with independent-particle optics, 2 runs (8 atoms, 75 k-points): 16 s (1 k-point for the optics, 28 empty bands) and 64 s (54 empty bands) on 4 vCPUs (AMD EPYC).", "Together these used 11 vCPU-minutes."]}}